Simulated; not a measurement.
{"fragment": "MoO2(HBr)NBr", "formula": "MoHNO2Br2", "face": "β-Mo₂N(001)", "about": "Part of a network of reactions for the thermal atomic layer deposition of Mo2N on itself. The slab was cut from the crystal at rev-vdW-DF2's lattice (a = 4.244, c = 7.987 Å), and is 10.3 Å thick, with its lowest 67% of atoms held and Mo and N outermost. In rev-vdW-DF2 it had the lowest surface energy of 12 endings with the film's own formula, of 8 low-index faces that aren't polar, each in its smallest cell. In rev-vdW-DF2's tests of this slab with Cl, CO and an adatom, a finer k-mesh than the energies' moved an energy of adsorption by up to 0.03 eV (1.3%), a wider cell (where the site was the same) by 0.01 eV (0.4%), and more held layers by 0.01 eV (0.6%), where the percentages are of those energies' mean size. In rev-vdW-DF2 3.5% of the bulk crystal's phonon modes are imaginary, down to 125i cm⁻¹, so it may distort, though this slab didn't. By that functional's static energies this ending would take up more N wherever the film is stable, so a lone fragment here binds to a face that would probably be partly covered. Vibrations are taken on a rigid slab, so by the reduced mass the stretch of a bond to one of its N, other than H's, can be a quarter or more too low. The film is taken to be this form of the crystal, though it may grow in another, or be amorphous.", "method": "Plane-wave PAW DFT. rev-vdW-DF2 made the structures and vibrations, from starts that learned potentials proposed, and r²SCAN+rVV10, optB88-vdW and RPBE are single points on those structures. optB88-vdW is close kin to rev-vdW-DF2, so their agreement shows little, and RPBE has no dispersion, so it binds large fragments too weakly. A star marks what is adsorbed. Each fragment is alone in its cell on a clean face, where a film that grows is crowded and rough. Energies are electronic, with no zero-point energy unless they say so. The slab is Mo72N36, with its lowest 72 atoms held, in a cell of 1.08 nm² by 27.5 Å, with a dipole correction. Its k-mesh is 2×2 shifted for structures and 3×3 shifted for energies, which are extrapolated from a Gaussian smearing of 0.2 eV. Each energy had a search for lower electronic states. rev-vdW-DF2's also tested for a magnet, and the other methods have spin only where it found one. Free molecules and solids were relaxed in rev-vdW-DF2 too, in cells and meshes of their own, and each method has one cutoff for them and the slab. Atoms count as bonded within 1.22 times the sum of their covalent radii plus 0.1 Å, and hollows of different stacking aren't told apart. Wavenumbers are with the slab held still, so by the reduced mass the stretch of a bond to one of its atoms is too low, by up to about half where that atom is much the lighter.", "search": "The learned potential PET-MAD relaxed 112 starts, which were made by docking it at random sites. It then tried 96 changes to the lowest. Another learned potential relaxed 144 more starts. DFT relaxed 2 of the proposed structures.", "known_errors": ["Against 9 binding energies of H, O and small molecules on Ru, Rh and Ir, derived from measurements, the mean absolute error was 0.33 eV (29% of the mean size) in rev-vdW-DF2, 0.49 (43%) in r²SCAN+rVV10, 0.33 (29%) in optB88-vdW and 0.29 (25%) in RPBE. In rev-vdW-DF2, all of them were too strong. RPBE's error is mostly that of NH₃ and two alkanes, which it binds too weakly or not at all. In rev-vdW-DF2, 7 differences between them of over 0.2 eV (0.61 on average) were 25% off, and 100% had the right sign. So rev-vdW-DF2 missed our pass mark (0.2 eV and 25%, with differences under 50% off and 85% right in sign). Trends between faces are barely tested. No measured case had a halogen, a precursor or a large ligand, or was on Mo or a compound.", "In all 26 whole reactions that were checked against tabulated enthalpies (of metal halides, carbonyls and RuO₄), all four methods put the way from the gaseous precursor to the film too far uphill, by a mean 1.6 to 1.9 eV a molecule (47% to 57% of the mean size). Their spread doesn't show this error, and how it's shared among the steps is unknown.", "A random 75 early fragments were searched again, about three times as hard and from another seed. In rev-vdW-DF2 that found a state over 0.1 eV lower (3% of a mean formation energy) in 6 of them, by at most 0.8 eV. The larger ones among them had had about 50 to 65 starts on PET-MAD, where later ones have 112."], "first_starts_that_became_something_else_on_PET-MAD": {"MoO2NBr* + Br* + H*": 32, "MoO2NBr2* + H*": 21, "MoO2NBr* + HBr*": 11, "MoO(OH)NBr* + Br*": 9, "others": 37}, "formation_energy_eV": {"reaction": "Mo(solid) + 2 HBr(g) + NH3(g) + 2 H2O(g) → MoO2(HBr)NBr* + 4 H2(g)", "rev-vdW-DF2": -4.19, "r²SCAN+rVV10": -4.53, "optB88-vdW": -4.66, "RPBE": -2.43, "range": "2.23 eV, 56% of their mean size (0.47 eV without RPBE)", "signs": "agree"}, "in_rev-vdW-DF2": {"bonded": "Mo to 4 Mo; Br to 1 Mo; N to 1 Mo; O to 1 Mo (×2)", "bonds_to_the_slab_Å": {"Mo1–Mo(s)": [2.69, 2.76, 2.76, 2.97], "Br4–Mo(s)": [2.6], "N5–Mo(s)": [1.75], "O6–Mo(s)": [1.98], "O7–Mo(s)": [1.98]}, "own_bonds_Å": {"Mo1–Br2": 2.9, "Br2–H3": 1.44, "Mo1–Br4": 2.74, "Mo1–N5": 2.09, "Mo1–O6": 1.87, "Mo1–O7": 1.89}, "bader_charge_e": -1.8, "bader_charges_e": {"Mo1": 1.52, "Br2": -0.09, "H3": 0.18, "Br4": -0.51, "N5": -0.96, "O6": -0.97, "O7": -0.96}, "work_function_eV": {"clean": 4.15, "with_it": 4.42}, "d_band_centre_of_the_bonded_atoms_when_clean_eV": -0.3, "largest_move_of_a_slab_atom_Å": 0.47, "wavenumbers_cm-1": "28 32 74 76 86 134 146 164 180 228 240 279 304 308 395 420 488 627 658 801 2434", "poses_and_their_eV_above_it_on_the_structures_mesh": [["Mo to 4 Mo; Br to 1 Mo; N to 1 Mo; O to 1 Mo (×2)", 0.0], ["Mo to 4 Mo; Br to 1 Mo; N to 1 Mo; O to 1 Mo (×2)", 0.14]], "structure_Å": "Mo1 0.00 0.00 1.76; Br2 0.38 -0.27 4.62; H3 1.28 -1.30 4.16; Br4 -1.97 1.82 2.34; N5 -1.61 -1.33 1.86; O6 1.26 -1.39 1.81; O7 1.18 1.47 1.77; Mo(s) 1.25 1.48 -0.20; Mo(s) -1.70 -1.43 0.13; Mo(s) -1.67 1.45 -0.22; Mo(s) 1.19 -1.45 -0.17"}, "run_times": ["a search for a fragment's poses with the learned potential PET-MAD (115 atoms): 1,364 s on 16 vCPUs (AMD EPYC).", "relaxations with a learned potential, and not DFT (115 atoms): 41 s on one shared H100.", "rev-vdW-DF2 relaxation of a slab, 3 runs (108 to 115 atoms): 56 to 371 s each on 16 vCPUs (AMD EPYC, Intel Xeon).", "rev-vdW-DF2 single point on a slab, with a search for lower electronic states, 3 runs (108 to 115 atoms): 31 to 1,816 s each on 16 vCPUs (AMD EPYC, Intel Xeon).", "r²SCAN+rVV10 single point on a slab, with a search for lower electronic states, 2 runs (108 to 115 atoms): 227 to 682 s each on 16 vCPUs (AMD EPYC, Intel Xeon).", "optB88-vdW single point on a slab, with a search for lower electronic states, 2 runs (108 to 115 atoms): 95 to 120 s each on 16 vCPUs (Intel Xeon).", "RPBE single point on a slab, with a search for lower electronic states, 2 runs (108 to 115 atoms): 99 to 122 s each on 16 vCPUs (Intel Xeon).", "rev-vdW-DF2 force constants of an adsorbate by finite differences in the DFT code, 2 runs (115 atoms): 640 to 812 s each on 16 vCPUs (Intel Xeon)."]}